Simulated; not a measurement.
{"formula": "KMo2(P2O7)2", "space_group": "P-1", "property": "band gap", "method": {"name": "HSE06, without phonons or spin–orbit coupling", "program": "dft", "known_error": "In our one test on a magnet of a 4d or 5d metal HSE06's gap was about 2 eV wider than the measured one, and in 44 magnetic insulators of 3d metals it missed by 0.7 eV on average."}, "notes": ["Whether the gap is direct is judged in the zone of the magnetic cell, which is twice as large as the crystal's primitive cell and folds its bands.", "An atomic sphere holds only a third to three quarters of a 4d or 5d ion's spin.", "The remaining notes are on the crystal's structure and ground state.", "The gap in r²SCAN+U may be too narrow, but a U on Mo or W can also open a gap in a crystal that is really a metal.", "r²SCAN+U can choose the wrong magnetic order, or give one to a crystal that really has none."], "caution": "Some of these results are doubtful; see the notes after them.", "values": {"band_gap_eV": 0.97, "gap_type": "indirect", "least_direct_gap_eV": 1.07, "sizes_of_the_largest_moments_within_atomic_spheres_μB": {"Mo": 1.76}}, "structure": {"cell": {"a": 4.924, "b": 7.329, "c": 8.145, "alpha": 90.33, "beta": 93.07, "gamma": 105.04}, "sites": [["K", "1a", 0, 0, 0], ["Mo", "1b", 0, 0, 0.5], ["Mo", "1e", 0.5, 0.5, 0], ["P", "2i", 0.0108, 0.6135, 0.7497], ["P", "2i", 0.373, 0.7615, 0.3015], ["O", "2i", 0.0897, 0.7895, 0.6535], ["O", "2i", 0.1475, 0.3539, 0.0981], ["O", "2i", 0.1759, 0.8898, 0.2999], ["O", "2i", 0.1961, 0.5519, 0.3554], ["O", "2i", 0.2697, 0.5461, 0.8038], ["O", "2i", 0.3864, 0.1893, 0.5725], ["O", "2i", 0.4554, 0.74, 0.1238]], "relaxed_in": "r²SCAN+U (U = 2.7 eV on Mo)", "starting_structure": "a calculated one from the Materials Project"}, "ground_state": {"method": "r²SCAN+U", "program": "dft", "energy_above_hull_meV_per_atom": 0, "band_gap_eV": 0.88, "magnetic_order": "antiferromagnetic"}, "notes_on_the_results": {"notes": ["HSE06 can hold up moments and open a false gap in a compound of a 4d or 5d metal that is really a metal, as many ruthenates and molybdates are."]}, "run_times": {"this_property": ["HSE06 single point with band energies, 2 runs (42 atoms, 20 k-points, bands at 6 k-points, spin-polarised): 80 s to 2.4 min each on 32 vCPUs (Intel Xeon).", "PBEsol+U single point, 2 runs (42 atoms, 6 k-points, spin-polarised): 17 to 38 s each on 4 vCPUs (Intel Xeon).", "PBEsol+U search for the lowest filling of the orbitals (42 atoms, 6 k-points, spin-polarised, light settings): 4.5 min on 4 vCPUs (Intel Xeon).", "Together these used 2.3 vCPU-hours."]}}